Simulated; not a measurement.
{"formula": "LiHfPdIn", "space_group": "F-43m", "property": "spin–orbit splittings at the band edges", "method": {"name": "r²SCAN with spin–orbit coupling", "program": "dft", "known_error": "In our tests on 11 semiconductors with no atom heavier than tellurium, r²SCAN's split-off energies were typically 5% under the measured ones (in Carrier and Wei, arXiv:cond-mat/0403409), while its gaps are usually too narrow, and its spin splittings have had only one test against measurement (Sakano et al., arXiv:1205.3005)."}, "notes": ["The bands, and so the gap, were made self-consistent with spin–orbit coupling, with no atom moved.", "Coordinates of k are in the reciprocal axes of the conventional cell.", "The remaining notes are on the crystal's structure and ground state.", "In an intermetallic compound, boride, carbide or silicide of a transition metal, the gap in r²SCAN can be too wide as well as too narrow."], "values": {"r²SCAN_gap_without_the_coupling_eV": 0.65, "r²SCAN_gap_with_the_coupling_eV": 0.6, "valence_top_at": "near k = (0.29, 0.29, 0)", "conduction_bottom_at": "X", "valence_spin_splitting_meV": 92, "conduction_spin_splitting_meV": 0, "conduction_spin_splitting_coefficient_α_eV_Å": "under 0.05"}, "structure": {"cell": {"a": 6.471}, "sites": [["Li", "4a", 0, 0, 0], ["Hf", "4c", 0.25, 0.25, 0.25], ["Pd", "4b", 0.5, 0.5, 0.5], ["In", "4d", 0.75, 0.75, 0.75]], "relaxed_in": "r²SCAN", "starting_structure": "a calculated one from the Open Quantum Materials Database"}, "ground_state": {"method": "r²SCAN", "program": "dft", "energy_above_hull_meV_per_atom": 0, "magnetic_order": "none"}, "notes_on_the_results": {"notes": ["Without the coupling, neither edge is a threefold level that lies clear of the other bands, so no split-off energy is given.", "Spins at the valence edge: the band's two branches lie 92 meV apart. The edge is a valley away from the k-points at which time reversal makes them meet, so it has no linear coefficient.", "Spins at the conduction edge: the band's two branches lie within 1 meV of each other. Near X they have no splitting that is linear in k, or one with a coefficient under 0.05 eV Å. The fit gives about 0.043, which is too small to be resolved here."]}, "run_times": {"this_property": ["r²SCAN+SOC single point with band energies (4 atoms, 6×6×6 k-mesh, with a search for the band edges over many further k-points): 14 s on 4 vCPUs (Intel Xeon)."]}}